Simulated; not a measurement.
{"material": "amorphous Si₀.₆Mg₀.₄O₁.₆ on 4H-SiC", "family": "amorphous insulators on GaN and silicon carbide", "design": {"channel": "4H-SiC", "host": "Si", "guest": "Mg", "share": 0.4, "nitrogen": 0}, "what": "band alignment of amorphous Si₀.₆Mg₀.₄O₁.₆ on 4H-SiC(0001)", "method": "The line-up is the mean of 10 stacks in r²SCAN, and the insulator's edges are the median of 6 vibrating cells in dielectric-dependent PBE0. All were quenched with the learned potential PET-MAD. The channel's edges are HSE06's, with spin–orbit coupling. The code is our DFT code, but for the channel's lattice and spin–orbit shift and the permittivity, which are VASP's. The interfaces are abrupt, with no interlayer. A stack has a gap if r²SCAN gives it over 0.3 eV at its one k-point. The others are averaged in, and the barriers are unsound if they are the majority. The optical permittivity is from r²SCAN in VASP.", "check_against_measurements": {"summary": "Barriers for holes were compared with 18 photoemission values from three groups, mostly of simple oxides on GaN. A change of insulator within one group's values was 0.63 eV off, against 1.03 eV for predicting no change, but among the metal oxides alone it was hardly better than predicting no change. Barriers for electrons failed the same check (1.6 eV off, no better than no change), and oxynitrides, the interface's own dipole and the other properties are unchecked.", "properties": {"barrier for holes": {"bar": "missed, with an error in a change of 0.63 eV, where 0.5 was allowed and predicting no change gives 1.03", "least_change_taken_as_resolved": "0.65 eV"}}, "failed": {"barrier for electrons": "an error in a change of 1.63 eV, against a bar of 0.50 and 1.60 for predicting no change"}}, "known_limit": "Against 12 measured cases on GaN and SiC, ten of this method's conduction edges were within about 0.8 eV, as often high as low. MgO's was about 3 eV too low, and that of an oxide of Al and Ti 1.5 eV too high. So a change in the barrier for electrons between insulators was no better than predicting none.", "caveats": ["By our own rule, a cell is partly crystallised if its cations' strongest Bragg peak is over half a perfect crystal's. Glassy ones have 0.15 to 0.4 of it, and some lie between.", "The hybrid's gaps of these glasses can miss those of real films by about 2 eV either way. Silica's is 9.9 eV against a measured 8.9 (Afanas'ev and Stesmans, 2000), and MgO's barriers on GaN are 2.3 eV for holes and 0.1 for electrons, against a measured 1.2 and 2.8 (Supardan and colleagues, 2019)."], "against_photoemission": "This very pair wasn't compared. In the check's SiO₂ on 4H-SiC, the insulator's conduction edge over the channel's valence edge is 0.13 eV above one group's measured value, and the barrier for holes is 0.88 eV above one group's measured value. This design may miss by another amount.", "percent_of_stacks_with_a_gap": 100.0, "channel_gap_ev": 3.137, "values": {"electron_barrier_ev": 2.075, "hole_barrier_ev": 2.792, "insulator_gap_ev": 8.004, "density_g_cm3": 2.463, "optical_permittivity": 2.311}, "standard_errors_of_sampling": {"electron_barrier_ev": 0.169, "hole_barrier_ev": 0.185, "insulator_gap_ev": 0.13, "density_g_cm3": 0.045, "optical_permittivity": 0.027}, "partly_crystallised_but_counted_with_the_rest": {"stacks": "0 of 10", "cells_of_the_glass": "0 of 6"}, "definitions": "The barrier for holes is the channel's valence edge less the insulator's, and that for electrons is the insulator's conduction edge less the channel's. By our own rule, the glass's valence edge passes over one filled level for every 20 anions, which in oxides usually puts it 0.2 to 0.7 eV under the highest, and with nitrogen can put it further. Its conduction edge passes over up to as many empty levels that are spread over fewer than ten atoms.", "run_times": ["r²SCAN and HSE06 on the channel's crystal in our DFT code (8 atoms): 8 s on 16 vCPUs (Intel Xeon).", "melt, quench and vibrations of the glass with PET-MAD, 6 runs (117 atoms): 1,470 to 2,475 s each on 4 vCPUs (AMD EPYC, Intel Xeon).", "r²SCAN relaxation of the glass in our DFT code, 6 runs (117 atoms): 83 to 596 s each on 16 vCPUs (AMD EPYC, Intel Xeon).", "levels of the glass in our DFT code, once with HSE06 and twice with dielectric-dependent PBE0, 6 runs (117 atoms): 192 to 571 s each on 16 vCPUs (AMD EPYC, Intel Xeon).", "melt and quench of the insulator on the channel with PET-MAD, 10 runs (292 atoms): 843 to 2,127 s each on 16 vCPUs (AMD EPYC, Intel Xeon).", "r²SCAN relaxation of the stack in our DFT code, 10 runs (388 atoms): 171 to 499 s each on 16 vCPUs (Intel Xeon)."]}